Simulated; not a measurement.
{"formula": "Sr3Se2S", "space_group": "Immm", "property": "effective masses", "method": {"name": "r²SCAN+rVV10 without spin–orbit coupling or phonons, as the bare bands' conductivity masses, averaged over each edge's carriers at 300 K", "program": "The DFT code and BoltzTraP2 26.3.1", "known_error": "In our tests against HSE06 with spin–orbit coupling, r²SCAN's mean masses were 8% off for the electrons of 12 semiconductors and 13% off for the holes of nine, which were mostly too light."}, "notes": ["A carrier's mass is the harmonic mean over directions.", "The distance to the next band is the least at one k-point, among the states within 0.1 eV of the edge.", "Coordinates of k are in the reciprocal axes of the conventional cell.", "The remaining notes are on the crystal's structure and ground state.", "The gap in r²SCAN+rVV10 is typically 20 to 30% too narrow, by our tests."], "values": {"electron_mass_mₑ": 0.4, "electron_masses_by_direction_mₑ": {"along b": 0.38, "along a": 0.41, "along c": 0.42}, "electron_density_of_states_mass_mₑ": 0.95, "effective_density_of_conduction_states_at_300_K_per_cm3": 2.3e+19, "conduction_bottom_at": "zone-boundary point k = (0.5, 0, 0.5)", "distance_to_the_next_conduction_band_eV": 0.62, "hole_mass_mₑ": 0.84, "hole_masses_by_direction_mₑ": {"along a": 0.7, "along c": 0.87, "along b": 1.0}, "hole_density_of_states_mass_mₑ": 1.1, "effective_density_of_valence_states_at_300_K_per_cm3": 2.8e+19, "valence_top_at": "Γ", "distance_to_the_next_valence_band_eV": 0.0}, "structure": {"cell": {"a": 4.357, "b": 6.173, "c": 13.086}, "sites": [["Sr", "2a", 0, 0, 0], ["Sr", "4i", 0, 0, 0.3389], ["Se", "4j", 0.5, 0, 0.1677], ["S", "2d", 0.5, 0, 0.5]], "relaxed_in": "r²SCAN+rVV10", "starting_structure": "a calculated one from the Alexandria database"}, "ground_state": {"method": "r²SCAN+rVV10", "program": "dft", "energy_above_hull_meV_per_atom": 7, "magnetic_order": "none"}, "run_times": {"this_property": ["r²SCAN+rVV10 single point with band energies (6 atoms, 48 k-points, bands at 65 k-points): 10 s on 4 vCPUs (AMD EPYC).", "r²SCAN+rVV10 single point with band energies, 5 runs (6 atoms, 48 k-points): from 10 s (bands at 242 k-points) to 15 s (bands at 257 k-points) on 16 vCPUs (AMD EPYC), summing to 65 s.", "BoltzTraP2, band interpolation and Boltzmann transport (6 atoms, 5 bands, 780 irreducible k-points): 34 s on 4 vCPUs (AMD EPYC).", "Together these used 20 vCPU-minutes."]}}